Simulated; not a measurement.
{"formula": "Zr2CuZn3", "space_group": "P6_3/mmc", "property": "Bader charges", "method": {"name": "r²SCAN, with Bader's analysis of the density", "program": "our DFT code", "known_error": "In our tests on over 100 crystals, our DFT code's and VASP's mean charges of an element differed by 0.01 e in the median, and by about 0.3 e at most, in perchlorates, where our DFT code's match a calculation with all the electrons."}, "notes": ["A Bader charge is not an oxidation state: in a salt it's usually smaller, and in an alloy it also counts how the atoms share the space.", "Our own script averages the atoms' charges, and gives any maximum of the density on a bond between two like atoms of a non-metal or metalloid to those atoms.", "Electrons between the atoms, as in an electride, count as an atom's unless the density has a maximum there.", "The remaining notes are on the crystal's structure and ground state.", "r²SCAN can give a metal moments that are too large, or that the real one lacks, and can choose the wrong order."], "structure": {"cell": {"a": 5.19, "c": 8.33}, "sites": [["Zr", "4f", "1/3", "2/3", 0.063], ["Cu", "2a", 0, 0, 0], ["Zn", "6h", 0.8327, 0.6654, 0.25]], "relaxed_in": "r²SCAN", "starting_structure": "a calculated one from the Alexandria database"}, "values": {"mean_charges_e": {"Zr": 1.12, "Cu": -0.72, "Zn": -0.51}, "mean_basin_volumes_Å3": {"Zr": 16.7, "Cu": 16.0, "Zn": 15.9}}, "ground_state": {"method": "r²SCAN", "program": "our DFT code", "energy_above_hull_meV_per_atom": 21, "magnetic_order": "ferromagnetic"}, "run_times": {"this_property": ["Our DFT code, r²SCAN single point with Bader charges (12 atoms, 600 k-points, spin-polarised): 33 s on 16 vCPUs (AMD EPYC)."]}}